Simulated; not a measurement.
{"formula": "BaSb2Xe5F22", "space_group": "Fmmm", "property": "Mössbauer parameters", "of": {"nucleus": "121Sb"}, "method": {"name": "r²SCAN", "program": "dft", "known_error": "In our tests its isomer shifts missed 16 measured ones by 0.5 mm/s on average, and its quadrupole couplings missed 83 measured ones of various elements, three of them Sb's, by 10% in the median."}, "notes": ["The parameters are for atoms at rest. Velocities are for the γ ray of 37.13 keV. The coupling is eQVzz, for the ground level's tabulated quadrupole moment Q of −543 mb (Stone, IAEA, INDC(NDS)-0833, 2021).", "The isomer shift is against InSb, from the density at the nucleus by a straight line that is fitted to the measured shifts of 16 sites. In our tests that line put InSb itself at +0.47 mm/s, and not at zero. How well it ranks similar crystals hasn't been tested.", "Spin–orbit coupling is left out, which can move the gradients at and beside Sb and Xe. In our tests it moved some heavy elements' by next to nothing, and Bi's in Bi₂Se₃ by over half.", "The remaining notes are on the crystal's structure and ground state.", "The gap of a halide in r²SCAN is typically 25 to 35% too narrow, by our tests."], "values": {"sites": {"Sb": {"isomer_shift_mm_per_s": 10.03, "quadrupole_coupling_mm_per_s": -1.81, "Vzz_1e21_V_per_m2": 4.13, "asymmetry": 0.06, "Vzz_axis": "towards a neighbouring F"}}}, "structure": {"cell": {"a": 12.271, "b": 13.779, "c": 13.706}, "sites": [["Ba", "4a", 0, 0, 0], ["Sb", "8d", 0.25, 0, 0.25], ["Xe", "4b", 0, 0, 0.5], ["Xe", "8c", 0, 0.25, 0.25], ["Xe", "8e", 0.25, 0.25, 0], ["F", "8h", 0, 0.3544, 0], ["F", "16m", 0, 0.1787, 0.1215], ["F", "16n", 0.1227, 0, 0.1704], ["F", "16o", 0.1838, 0.1162, 0], ["F", "32p", 0.1857, 0.0971, 0.3284]], "relaxed_in": "r²SCAN", "starting_structure": "a measured one from the Crystallography Open Database"}, "ground_state": {"method": "r²SCAN", "program": "dft", "energy_above_hull_meV_per_atom": 0, "magnetic_order": "none"}, "notes_on_the_results": {"notes": ["By Löwdin's projections, Sb's valence shell holds 0.87 s and 1.45 p electrons, of which the p orbital along the axis of Vzz holds 0.49 electrons, and the two across it 0.48 each on average. These counts move charge from anions to cations, so they compare only between sites with like neighbours, and to about 0.03 electron. In our tests an imbalance of under 0.2 electron followed the gradient poorly. In a few test crystals an s electron was worth about −19 mm/s of shift, and a p electron +1."]}, "run_times": {"this_property": ["r²SCAN single point with electric field gradients (30 atoms, 4×4×4 k-mesh): 17 s on 16 vCPUs (AMD EPYC).", "r²SCAN single point (30 atoms, 4×4×4 k-mesh): 22 s on 16 vCPUs (AMD EPYC).", "Together these used 10 vCPU-minutes."]}}